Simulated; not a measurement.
{"formula": "Cs2BiBr5", "space_group": "Pnma", "property": "effective masses", "method": {"name": "r²SCAN+rVV10 without spin–orbit coupling or phonons, as the bare bands' conductivity masses, averaged over each edge's carriers at 300 K", "program": "The DFT code and BoltzTraP2 26.3.1"}, "notes": ["A carrier's mass is the harmonic mean over directions.", "The distance to the next band is the least at one k-point, among the states within 0.1 eV of the edge.", "Spin–orbit coupling on its heavy atoms can change the masses markedly.", "Spin–orbit coupling splits a degenerate valence top, and can make the holes' density-of-states mass lighter.", "Coordinates of k are in the reciprocal axes of the conventional cell.", "The remaining notes are on the crystal's structure and ground state.", "Without spin–orbit coupling, the gap in r²SCAN+rVV10 of a compound of Pb, Bi or Po can be far wider than the real one, as it is in PbTe and Bi₂Te₃.", "With spin–orbit coupling a gap in r²SCAN+rVV10 is usually too narrow, so it needn't be nearer the real one than the gap without."], "caution": "Some of these results are doubtful; see the notes after them.", "values": {"electron_mass_mₑ": 2.0, "electron_masses_by_direction_mₑ": {"along b": 0.87, "along c": 2.9, "along a": 46}, "electron_density_of_states_mass_mₑ": 5.3, "effective_density_of_conduction_states_at_300_K_per_cm3": 3e+20, "conduction_bottom_at": "near k = (0, 0.43, 0.5)", "distance_to_the_next_conduction_band_eV": 0.0, "hole_mass_mₑ": 5.7, "hole_masses_by_direction_mₑ": {"along b": 3.4, "along c": 4.8, "along a": 38}, "hole_density_of_states_mass_mₑ": 9.9, "effective_density_of_valence_states_at_300_K_per_cm3": 7.8e+20, "valence_top_at": "near k = (0.5, 0.38, 0.5)", "distance_to_the_next_valence_band_eV": 0.0}, "structure": {"cell": {"a": 13.852, "b": 9.612, "c": 8.883}, "sites": [["Cs", "8d", 0.1668, 0.0106, 0.0849], ["Bi", "4c", 0.0004, 0.25, 0.5538], ["Br", "4c", 0.0169, 0.25, 0.8939], ["Br", "4c", 0.1863, 0.25, 0.4062], ["Br", "4c", 0.3019, 0.25, 0.8644], ["Br", "8d", 0.0594, 0.552, 0.6711]], "relaxed_in": "r²SCAN+rVV10", "starting_structure": "a calculated one from the Alexandria database"}, "ground_state": {"method": "r²SCAN+rVV10", "program": "dft", "energy_above_hull_meV_per_atom": 25, "magnetic_order": "none"}, "notes_on_the_results": {"notes": ["Two bands meet at the conduction bottom.", "The valence band comes within 0.02 eV of its top at a point near k = (0, 0.43, 0.5) too.", "Two bands meet at the valence top.", "The remaining notes are on the crystal's structure and ground state.", "The ground state's band edges weren't searched for again with spin–orbit coupling, so its gap with that may be too wide."], "on_the_method": {"known_error": "We have no test on bands as narrow as its holes', whose masses depend strongly on the functional, and whose real carriers often hop as small polarons."}}, "run_times": {"this_property": ["r²SCAN+rVV10 single point with band energies, 7 runs (32 atoms, 8 k-points): from 16 s (bands at 2 k-points) to 13 min (bands at 234 k-points) on 16 vCPUs, summing to 35 min.", "BoltzTraP2, band interpolation and Boltzmann transport (32 atoms, 19 bands, 427 irreducible k-points): 13 s on 4 vCPUs (AMD EPYC).", "Together these used 9.4 vCPU-hours."]}}